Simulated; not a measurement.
{"formula": "CsAuAl2Br8", "space_group": "R-3", "property": "spin–orbit splittings at the band edges", "method": {"name": "r²SCAN with spin–orbit coupling", "program": "dft", "known_error": "In our tests on 11 semiconductors with no atom heavier than tellurium, r²SCAN's split-off energies were typically 5% under the measured ones (in Carrier and Wei, arXiv:cond-mat/0403409), while its gaps are usually too narrow, and its spin splittings have had only one test against measurement (Sakano et al., arXiv:1205.3005)."}, "notes": ["The bands, and so the gap, were made self-consistent with spin–orbit coupling, with no atom moved.", "The crystal has an inversion, which with time reversal keeps every level twofold, so no band's spins are split.", "Coordinates of k are in the reciprocal axes of the conventional cell.", "The remaining notes are on the crystal's structure and ground state.", "In our tests on compounds of Rh, Ir, Pd, Pt or Au with oxygen or a halogen, the gap in r²SCAN+rVV10 was typically 30 to 50% narrower than HSE06's, which may itself be too wide.", "With spin–orbit coupling a gap in r²SCAN+rVV10 is usually too narrow, so it needn't be nearer the real one than the gap without."], "values": {"r²SCAN_gap_without_the_coupling_eV": 2.45, "r²SCAN_gap_with_the_coupling_eV": 2.3, "valence_top_at": "zone-boundary point k = (0.5, 0, 0.5)", "conduction_bottom_at": "Γ", "valence_spin_splitting_meV": 0, "valence_spin_splitting_coefficient_α_eV_Å": 0, "conduction_spin_splitting_meV": 0, "conduction_spin_splitting_coefficient_α_eV_Å": 0}, "structure": {"cell": {"a": 6.714, "c": 28.776}, "sites": [["Cs", "3a", 0, 0, 0], ["Au", "3b", 0, 0, 0.5], ["Al", "6c", 0, 0, 0.2495], ["Br", "6c", 0, 0, 0.3297], ["Br", "18f", 0.0144, 0.335, 0.7756]], "relaxed_in": "r²SCAN+rVV10", "starting_structure": "a calculated one from the Alexandria database"}, "ground_state": {"method": "r²SCAN+rVV10", "program": "dft", "energy_above_hull_meV_per_atom": 54, "magnetic_order": "none"}, "notes_on_the_results": {"notes": ["Without the coupling, neither edge is a threefold level that lies clear of the other bands, so no split-off energy is given."]}, "run_times": {"this_property": ["r²SCAN single point, 2 runs (12 atoms): 4 s (32 k-points) and 5 s (108 k-points) on 4 vCPUs (AMD EPYC).", "r²SCAN single point with band energies (12 atoms, 32 k-points, bands at 51 k-points): 9 s on 16 vCPUs (Intel Xeon).", "r²SCAN single point with band energies (12 atoms, 32 k-points, bands at 25 k-points): 7 s on 4 vCPUs (AMD EPYC).", "r²SCAN+SOC single point with band energies (12 atoms, 32 k-points, with a search for the band edges over many further k-points): 5 s on 16 vCPUs (AMD EPYC).", "Together these used 4.8 vCPU-minutes."]}}